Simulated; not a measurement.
{"series": "cyclo[C(CH2CH3)(SiCl2)CHCHCHCH]* → cyclo[C(CH2CH3)(SiCl)CHCHCHCH]* + Cl*, on the clean faces of conductors", "what_changes": "the face", "about": "These values are gathered from the members' own records, and the series may have further members that aren't given here. A pair of members is compared in the methods that have both. The methods disagree on it if two put it in opposite orders, each by more than any stated margin, and it's otherwise too close to tell if one is within that margin. Signs are counted likewise. A percentage is null where the mean size is within the margin. Agreement between methods doesn't show that they're right.", "quantities": [{"quantity": "the reaction's energy, in eV", "methods_and_checks": ["Plane-wave PAW DFT. rev-vdW-DF2 made the structures and vibrations, from starts that learned potentials proposed, and r²SCAN+rVV10, optB88-vdW and RPBE are single points on those structures. optB88-vdW is close kin to rev-vdW-DF2, so their agreement shows little, and RPBE has no dispersion, so it binds large fragments too weakly. A star marks what is adsorbed. Each fragment is alone in its cell on a clean face, where a film that grows is crowded and rough. Energies are electronic, with no zero-point energy unless they say so. Against 9 binding energies of H, O and small molecules on Ru, Rh and Ir, derived from measurements, the mean absolute error was 0.33 eV (29% of the mean size) in rev-vdW-DF2, 0.49 (43%) in r²SCAN+rVV10, 0.33 (29%) in optB88-vdW and 0.29 (25%) in RPBE. In rev-vdW-DF2, all of them were too strong. RPBE's error is mostly that of NH₃ and two alkanes, which it binds too weakly or not at all. In rev-vdW-DF2, 7 differences between them of over 0.2 eV (0.61 on average) were 25% off, and 100% had the right sign. So rev-vdW-DF2 missed our pass mark (0.2 eV and 25%, with differences under 50% off and 85% right in sign). Trends between faces are barely tested. No measured case had a halogen, a precursor or a large ligand, or was on Mo or a compound."], "members": [{"member": "CoSi₂(110)", "rev-vdW-DF2": -0.02, "r²SCAN+rVV10": 0.02, "optB88-vdW": -0.19, "RPBE": -0.16}, {"member": "CoSi₂(111)", "rev-vdW-DF2": 0.04, "r²SCAN+rVV10": 0.07, "optB88-vdW": -0.09, "RPBE": -0.13}, {"member": "CsCl-type RuSi(110)", "rev-vdW-DF2": 0.31, "r²SCAN+rVV10": 0.35, "optB88-vdW": 0.38, "RPBE": 0.26}, {"member": "IrSi(011)", "rev-vdW-DF2": -0.03, "r²SCAN+rVV10": -0.04, "optB88-vdW": -0.01, "RPBE": -0.21}, {"member": "NiSi(010)", "rev-vdW-DF2": -0.11, "r²SCAN+rVV10": -0.3, "optB88-vdW": -0.12, "RPBE": -0.12}, {"member": "NiSi(111)", "note": "cyclo[C(CH2CH3)(SiCl)CHCHCHCH]* moves an atom of the slab by 1.14 Å, so it doesn't simply lie on the face as that was cut.", "rev-vdW-DF2": -0.57, "r²SCAN+rVV10": -0.68, "optB88-vdW": -0.53, "RPBE": -0.59}, {"member": "NiSi₂(111)", "rev-vdW-DF2": -0.29, "r²SCAN+rVV10": -0.26, "optB88-vdW": -0.25, "RPBE": -0.44}, {"member": "δ-Ni₂Si(100)", "rev-vdW-DF2": -0.02, "r²SCAN+rVV10": -0.04, "optB88-vdW": 0.04, "RPBE": 0.0}], "agreement": {"margin": 0.05, "all methods but RPBE": {"on_each_member's_sign": {"agree": 4, "disagree": 1, "too_close_to_tell": 3}, "on_each_pair's_order": {"agree": 19, "disagree": 5, "too_close_to_tell": 4}}, "all methods": {"on_each_member's_sign": {"agree": 4, "disagree": 1, "too_close_to_tell": 3}, "on_each_pair's_order": {"agree": 18, "disagree": 6, "too_close_to_tell": 4}}, "r²SCAN+rVV10 against rev-vdW-DF2": {"on_each_member's_sign": {"agree": 4, "disagree": 0, "too_close_to_tell": 4}, "on_each_pair's_order": {"agree": 23, "disagree": 0, "too_close_to_tell": 5}, "mean_difference": -0.0238, "mean_absolute_difference_as_percent_of_the_mean_size": 33.8, "mean_absolute_difference_in_changes_between_members_as_percent_of_their_mean_size": 31.5}, "optB88-vdW against rev-vdW-DF2": {"on_each_member's_sign": {"agree": 4, "disagree": 0, "too_close_to_tell": 4}, "on_each_pair's_order": {"agree": 21, "disagree": 3, "too_close_to_tell": 4}, "mean_difference": -0.01, "mean_absolute_difference_as_percent_of_the_mean_size": 38.8, "mean_absolute_difference_in_changes_between_members_as_percent_of_their_mean_size": 34.6}, "RPBE against rev-vdW-DF2": {"on_each_member's_sign": {"agree": 4, "disagree": 0, "too_close_to_tell": 4}, "on_each_pair's_order": {"agree": 20, "disagree": 2, "too_close_to_tell": 6}, "mean_difference": -0.0875, "mean_absolute_difference_as_percent_of_the_mean_size": 53.2, "mean_absolute_difference_in_changes_between_members_as_percent_of_their_mean_size": 33.1}}}, {"quantity": "the barrier, as the rise from the reactants to the highest of them, the top and the products, in eV", "methods_and_checks": ["Plane-wave PAW DFT. rev-vdW-DF2 made the structures and vibrations, from starts that learned potentials proposed, and r²SCAN+rVV10, optB88-vdW and RPBE are single points on those structures. optB88-vdW is close kin to rev-vdW-DF2, so their agreement shows little, and RPBE has no dispersion, so it binds large fragments too weakly. A star marks what is adsorbed. Each fragment is alone in its cell on a clean face, where a film that grows is crowded and rough. Energies are electronic, with no zero-point energy unless they say so. Against 15 barriers of small molecules on Ru, Rh, Ir and NiAl, derived from measurements (three are those of functionals that match molecular beams, one of them RPBE), the mean absolute error was 0.41 eV (46% of the mean size) in rev-vdW-DF2, 0.50 (55%) in r²SCAN+rVV10, 0.35 (39%) in optB88-vdW and 0.16 (18%) in RPBE. On average rev-vdW-DF2 put the 7 from the gas 0.56 eV (77%) too low, the 5 splittings on the surface 0.29 eV (31%) too low and the 3 recombinations 0.28 eV (22%) too high. In rev-vdW-DF2, 29 differences between them of over 0.2 eV (0.87 on average) were 58% off, and 86% had the right sign. So rev-vdW-DF2 missed our pass mark (0.2 eV and 25%, with differences under 50% off and 85% right in sign). RPBE met it. Trends between faces are barely tested. No measured case had a halogen, a precursor or a large ligand, or was on Mo or a silicide."], "members": [{"member": "CoSi₂(110)", "rev-vdW-DF2": 0.26, "r²SCAN+rVV10": 0.36, "optB88-vdW": 0.1, "RPBE": 0.22}, {"member": "CoSi₂(111)", "rev-vdW-DF2": 0.3, "r²SCAN+rVV10": 0.44, "optB88-vdW": 0.13, "RPBE": 0.05}, {"member": "CsCl-type RuSi(110)", "rev-vdW-DF2": 0.58, "r²SCAN+rVV10": 0.68, "optB88-vdW": 0.62, "RPBE": 0.64}, {"member": "IrSi(011)", "rev-vdW-DF2": 0.39, "r²SCAN+rVV10": 0.41, "optB88-vdW": 0.45, "RPBE": 0.32}, {"member": "NiSi(010)", "note": "On a rigid slab the saddle has no imaginary mode, so its lowest one is left out of the rates. ", "rev-vdW-DF2": 0.31, "r²SCAN+rVV10": 0.36, "optB88-vdW": 0.34, "RPBE": 0.45}, {"member": "NiSi(111)", "note": "cyclo[C(CH2CH3)(SiCl)CHCHCHCH]* moves an atom of the slab by 1.14 Å, so it doesn't simply lie on the face as that was cut. On a rigid slab the saddle has no imaginary mode, so its lowest one is left out of the rates. ", "rev-vdW-DF2": 0.19, "r²SCAN+rVV10": 0.18, "optB88-vdW": 0.18, "RPBE": 0.19}, {"member": "NiSi₂(111)", "rev-vdW-DF2": 0.74, "r²SCAN+rVV10": 0.88, "optB88-vdW": 0.82, "RPBE": 0.88}, {"member": "δ-Ni₂Si(100)", "rev-vdW-DF2": 0.28, "r²SCAN+rVV10": 0.33, "optB88-vdW": 0.27, "RPBE": 0.29}], "agreement": {"margin": 0.05, "all methods but RPBE": {"on_each_member's_sign": {"agree": 8, "disagree": 0}, "on_each_pair's_order": {"agree": 17, "disagree": 3, "too_close_to_tell": 8}}, "all methods": {"on_each_member's_sign": {"agree": 7, "disagree": 0, "too_close_to_tell": 1}, "on_each_pair's_order": {"agree": 16, "disagree": 6, "too_close_to_tell": 6}}, "r²SCAN+rVV10 against rev-vdW-DF2": {"on_each_member's_sign": {"agree": 8, "disagree": 0}, "on_each_pair's_order": {"agree": 19, "disagree": 0, "too_close_to_tell": 9}, "mean_difference": 0.0738, "mean_absolute_difference_as_percent_of_the_mean_size": 20.0, "mean_absolute_difference_in_changes_between_members_as_percent_of_their_mean_size": 32.0}, "optB88-vdW against rev-vdW-DF2": {"on_each_member's_sign": {"agree": 8, "disagree": 0}, "on_each_pair's_order": {"agree": 20, "disagree": 1, "too_close_to_tell": 7}, "mean_difference": -0.0175, "mean_absolute_difference_as_percent_of_the_mean_size": 18.4, "mean_absolute_difference_in_changes_between_members_as_percent_of_their_mean_size": 52.5}, "RPBE against rev-vdW-DF2": {"on_each_member's_sign": {"agree": 7, "disagree": 0, "too_close_to_tell": 1}, "on_each_pair's_order": {"agree": 18, "disagree": 2, "too_close_to_tell": 8}, "mean_difference": -0.00125, "mean_absolute_difference_as_percent_of_the_mean_size": 23.3, "mean_absolute_difference_in_changes_between_members_as_percent_of_their_mean_size": 70.6}}}]}